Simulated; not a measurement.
{"formula": "Li6FeV(CO3)2(PO4)2", "space_group": "Pm", "property": "band gap", "method": {"name": "HSE06, without phonons or spin–orbit coupling", "program": "dft", "known_error": "In our tests on 44 magnetic insulators of 3d metals, HSE06 missed the measured gap, mostly an edge of absorption, by 0.7 eV on average, and was usually too wide."}, "notes": ["Whether the gap is direct is judged in the zone of the magnetic cell, which is twice as large as the crystal's primitive cell and folds its bands.", "Excitations within a partly filled d shell can absorb light far below this gap.", "The remaining notes are on the crystal's structure and ground state.", "r²SCAN+U can choose the wrong magnetic order, or give one to a crystal that really has none."], "values": {"band_gap_eV": 3.36, "gap_type": "direct", "least_direct_gap_eV": 3.36, "sizes_of_the_largest_moments_within_atomic_spheres_μB": {"Fe": 3.45, "V": 2.2}}, "structure": {"cell": {"a": 4.928, "b": 6.436, "c": 8.454, "beta": 96.68}, "sites": [["Li", "1a", 0, 0, 0], ["Li", "1b", 0.3952, 0.5, 0.2078], ["Li", "2c", 0.4658, 0.2274, 0.8298], ["Li", "2c", 0.9272, 0.264, 0.3795], ["Fe", "1a", 0.4088, 0, 0.4354], ["V", "1b", 0.9876, 0.5, 0.7791], ["C", "1a", 0.5318, 0, 0.1421], ["C", "1b", 0.8626, 0.5, 0.0669], ["P", "1a", 0.9292, 0, 0.6969], ["P", "1b", 0.4654, 0.5, 0.5141], ["O", "1a", 0.0279, 0, 0.5326], ["O", "1a", 0.2813, 0, 0.1682], ["O", "1a", 0.6013, 0, 1.0004], ["O", "1a", 0.6122, 0, 0.676], ["O", "1a", 0.7162, 0, 0.2648], ["O", "1b", 0.1129, 0.5, 0.0381], ["O", "1b", 0.3618, 0.5, 0.6768], ["O", "1b", 0.6785, 0.5, 0.9443], ["O", "1b", 0.7813, 0.5, 0.536], ["O", "1b", 0.7963, 0.5, 0.209], ["O", "2c", 0.0392, 0.1844, 0.8018], ["O", "2c", 0.358, 0.3129, 0.4092]], "relaxed_in": "r²SCAN+U (U = 2.5 eV on Fe and 1 eV on V)", "starting_structure": "a calculated one from the Materials Project"}, "ground_state": {"method": "r²SCAN+U", "program": "dft", "energy_above_hull_meV_per_atom": 71, "band_gap_eV": 2.28, "magnetic_order": "antiferromagnetic"}, "run_times": {"this_property": ["HSE06 single point with band energies (52 atoms, 18 k-points, bands at 6 k-points, spin-polarised): 2.1 min on 32 vCPUs (Intel Xeon)."]}}